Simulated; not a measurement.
{"formula": "Y2RuZn", "space_group": "P4/mmm", "property": "plasma frequency and Fermi velocity", "method": {"name": "r²SCAN", "program": "The DFT code and BoltzTraP2 26.3.1", "known_error": "In our tests on 28 metals, its plasma frequencies missed the measured ones by 13% in the median and were mostly too high, most of all in the magnets Fe and FeSn, at 1.7 and 2.6 times the measured."}, "notes": ["BoltzTraP2 interpolated the bands from 567 irreducible k-points. The sums over the Fermi surface are at 300 K, without spin–orbit coupling. The plasma frequency is Drude's, unscreened. All electrons are taken to have one mean free path λ, which isn't calculated. Correlations that make electrons heavier are left out."], "structure": {"cell": {"a": 4.877, "c": 3.505}, "sites": [["Y", "2e", 0, 0.5, 0.5], ["Ru", "1a", 0, 0, 0], ["Zn", "1c", 0.5, 0.5, 0]], "relaxed_in": "r²SCAN", "starting_structure": "a calculated one from the Open Quantum Materials Database"}, "values": {"plasma_frequency_eV": 4.98, "rms_fermi_velocity_1e5_m_per_s": 5.55, "resistivity_times_mean_free_path_1e-16_ohm_m2": 11.4, "lowest_plasma_frequency_eV": 4.94, "highest_plasma_frequency_eV": 5.05, "resistivity_times_mean_free_path_along_best_axis_1e-16_ohm_m2": 11.2, "resistivity_times_mean_free_path_along_worst_axis_1e-16_ohm_m2": 11.8}, "ground_state": {"method": "r²SCAN", "program": "dft", "energy_above_hull_meV_per_atom": 45, "magnetic_order": "none"}, "notes_on_the_results": {"notes": ["The plasma frequency is 4.94 eV in the ab plane and 5.05 along c, with a root mean square of 4.98. On their own k-mesh, these sums have 0.64 states per eV and atom at the Fermi level.", "The resistivity times λ is 11.2 × 10⁻¹⁶ Ω m² in the ab plane and 11.8 along c, with a harmonic mean of 11.4.", "The remaining notes are on the crystal's structure and ground state.", "The crystal lies 45 meV per atom above another structure of this formula, one from OQMD in space group P4/mmm too but with its atoms arranged differently."]}, "run_times": {"this_property": ["r²SCAN single point with band energies, 5 runs (4 atoms, 504 k-points): from 5 s (bands at 100 k-points) to 21 s (bands at 320 k-points) on 4 vCPUs, summing to 55 s.", "BoltzTraP2, band interpolation and Boltzmann transport, 3 runs (4 atoms, 4 bands): from 7 s (100 irreducible k-points) to 8 s (567 irreducible k-points) on 4 vCPUs (Intel Xeon), summing to 22 s.", "Together these used 5.1 vCPU-minutes."]}}